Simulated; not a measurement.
{"formula": "Zr3CoAl3Ge2", "space_group": "P-62m", "property": "Bader charges", "method": {"name": "r²SCAN, with Bader's analysis of the density", "program": "our DFT code", "known_error": "In our tests on over 100 crystals, our DFT code's and VASP's mean charges of an element differed by 0.01 e in the median, and by about 0.3 e at most, in perchlorates, where our DFT code's match a calculation with all the electrons."}, "notes": ["A Bader charge is not an oxidation state: in a salt it's usually smaller, and in an alloy it also counts how the atoms share the space.", "Our own script averages the atoms' charges, and gives any maximum of the density on a bond between two like atoms of a non-metal or metalloid to those atoms.", "Electrons between the atoms, as in an electride, count as an atom's unless the density has a maximum there.", "The remaining notes are on the crystal's structure and ground state.", "r²SCAN puts the magnetic metals Cr, Fe and Co too low in energy beside many of their compounds, so one that has been made can seem unstable, most of all where that element is among its competing phases.", "r²SCAN can give a metal moments that are too large, or that the real one lacks, and can choose the wrong order."], "structure": {"cell": {"a": 6.715, "c": 3.896}, "sites": [["Zr", "3f", 0.3899, 0, 0], ["Co", "1a", 0, 0, 0], ["Al", "3g", 0.766, 0, 0.5], ["Ge", "2d", "1/3", "2/3", 0.5]], "relaxed_in": "r²SCAN", "starting_structure": "a calculated one from the Alexandria database"}, "values": {"mean_charges_e": {"Zr": 1.37, "Co": -3.25, "Al": 1.23, "Ge": -2.28}, "mean_basin_volumes_Å3": {"Zr": 15.2, "Co": 24.7, "Al": 9.8, "Ge": 26.2}}, "ground_state": {"method": "r²SCAN", "program": "our DFT code", "energy_above_hull_meV_per_atom": 22, "magnetic_order": "ferromagnetic"}, "run_times": {"this_property": ["Our DFT code, r²SCAN single point with Bader charges (9 atoms, 832 k-points, spin-polarised): 2.9 min on 4 vCPUs (Intel Xeon)."]}}